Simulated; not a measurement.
{"formula": "Au3Zn7", "space_group": "C2/m", "property": "Mössbauer parameters", "of": {"nucleus": "197Au"}, "method": {"name": "r²SCAN", "program": "dft", "known_error": "Those of linear gold(I) were 11 to 38% too small, and those of square-planar gold(III) up to 1.9 mm/s off, most of all where the measured one is near zero."}, "notes": ["Spin–orbit coupling is left out, which can move the gradients at and beside Au. In our tests it moved some heavy elements' by next to nothing, and Bi's in Bi₂Se₃ by over half.", "Where the asymmetry is near 1, the signs and Vzz's axis say little.", "The line was fitted to shifts from −1.47 to +2.45 mm/s, so one outside that range may be further off."], "caution": "Some of these results are doubtful; see the notes after them.", "values": {"sites": {"Au1": {"isomer_shift_mm_per_s": null, "quadrupole_splitting_mm_per_s": -0.43, "Vzz_1e21_V_per_m2": -3.61, "asymmetry": 0.9, "Vzz_axis": "towards a neighbouring Zn"}, "Au2": {"isomer_shift_mm_per_s": null, "quadrupole_splitting_mm_per_s": -0.24, "Vzz_1e21_V_per_m2": -2.24, "asymmetry": 0.29, "Vzz_axis": "towards a neighbouring Zn"}}}, "structure": {"cell": {"a": 14.173, "b": 3.933, "c": 5.543, "beta": 103.52}, "sites": [["Au", "2a", 0, 0, 0], ["Au", "4i", 0.1968, 0, 0.6241], ["Zn", "2c", 0, 0, 0.5], ["Zn", "4i", 0.1989, 0, 0.1083], ["Zn", "4i", 0.3979, 0, 0.6948], ["Zn", "4i", 0.4036, 0, 0.2024]], "relaxed_in": "r²SCAN", "starting_structure": "a calculated one from the Alexandria database"}, "ground_state": {"method": "r²SCAN", "program": "dft", "energy_above_hull_meV_per_atom": 42, "magnetic_order": "none"}, "notes_on_the_results": {"notes": ["The parameters are for atoms at rest. Velocities are for the γ ray of 77.3 keV. The splitting has the sign of eQVzz, for the ground level's tabulated quadrupole moment Q of +547 mb (Stone, IAEA, INDC(NDS)-0833, 2021). A site's number counts its element's sites in the structure's order.", "At Au1 the isomer shift comes out as +3.14 mm/s.", "At Au1, a coarser mesh of k-points changes the quadrupole splitting by 0.03 mm/s.", "At Au2 the isomer shift comes out as +2.53 mm/s.", "At Au2, a coarser mesh of k-points changes the quadrupole splitting by 0.01 mm/s.", "By Löwdin's projections in the DFT code, Au1's d orbitals hold 9.76 electrons, and dxy + dx²−y² − (dxz + dyz)/2 − dz² is 0.00, with z along the axis of Vzz; Au2's d orbitals hold 9.77 electrons, and dxy + dx²−y² − (dxz + dyz)/2 − dz² is 0.00, with z along the axis of Vzz. These counts move charge from anions to cations, so they compare only between sites with like neighbours, and to about 0.03 electron. A positive imbalance makes Vzz more positive, but uneven p orbitals, which aren't counted, often outweigh it.", "The isomer shift is against a source in Pt, from the density at the nucleus by a straight line that is fitted to the measured shifts of 12 sites. It misses those by nearly a fifth of their range, so the shift isn't given as a value."]}, "run_times": {"this_property": ["r²SCAN single point with electric field gradients (10 atoms, 3,000 k-points): 31 s on 16 vCPUs (Intel Xeon).", "r²SCAN single point with electric field gradients on a coarser k-mesh as a check (10 atoms, 1,440 k-points): 69 s on 4 vCPUs (Intel Xeon).", "r²SCAN single point (10 atoms, 648 k-points): 19 s on 16 vCPUs (AMD EPYC).", "Together these used 18 vCPU-minutes."]}}